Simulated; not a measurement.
{"formula": "ZnIn2SnP4", "space_group": "I-42m", "property": "Seebeck coefficient against doping and temperature", "of": {"carriers": "holes"}, "method": {"name": "Boltzmann equation at a constant relaxation time, on r²SCAN's bands with spin–orbit coupling", "program": "The DFT code and BoltzTraP2 26.3.1"}, "notes": ["BoltzTraP2 interpolated the bands from 222 k-points that symmetry leaves distinct, and misses further points near the edges by about 1 meV.", "Each mass is that of one parabolic band with as many holes and the same conductivity or Seebeck coefficient.", "The values without an axis are for grains of all orientations side by side.", "While one sign of carrier conducts, the coefficient depends on how the relaxation time changes with energy, and not on its length. The second set of values has scattering in proportion to the density of states, which in doped crystals missed measurements by more, nearly always falling short, and sometimes had the wrong sign.", "The highest power factor is sought among the dopings of 10¹⁷ to 10²¹ per cm³ that give the coefficient the carriers' own sign, and leave the Fermi level within 0.5 eV of the gap.", "Doping only moves the Fermi level in the static crystal's bands, which is crude at 10²¹ per cm³. Phonon drag and polarons are left out, and whether the crystal can be so doped or so heated isn't calculated."], "caution": "Some of these results are doubtful; see the notes after them.", "structure": {"cell": {"a": 5.775, "c": 11.587}, "sites": [["Zn", "2a", 0, 0, 0], ["In", "4d", 0, 0.5, 0.25], ["Sn", "2b", 0, 0, 0.5], ["P", "8i", 0.2401, 0.2401, 0.1189]], "relaxed_in": "r²SCAN", "starting_structure": "a calculated one, made by putting other elements into a structure from the Materials Project or the Crystallography Open Database and relaxing it with the learned potential PET-OMat"}, "values": {"net_doping_per_cm3": [1e+18, 1e+19, 1e+20, 1e+21], "seebeck_coefficient_microvolt_per_K": {"300 K": [510, 318, 155, 45], "600 K": [627, 429, 240, 87], "900 K": [678, 487, 293, 121]}, "seebeck_coefficient_with_scattering_by_density_of_states_microvolt_per_K": {"300 K": [394, 214, 94, 27], "600 K": [538, 344, 173, 54], "900 K": [410, 412, 228, 79]}, "seebeck_coefficient_by_axis_microvolt_per_K": {"a": {"300 K": [507, 315, 153, 46], "600 K": [625, 428, 239, 87], "900 K": [677, 486, 292, 121]}, "c": {"300 K": [518, 326, 160, 45], "600 K": [630, 433, 243, 86], "900 K": [680, 488, 294, 120]}}, "conductivity_over_relaxation_time_1e18_per_ohm_m_s": {"300 K": [0.053, 0.53, 5.2, 53], "600 K": [0.053, 0.53, 5.3, 52], "900 K": [0.053, 0.52, 5.2, 51]}, "conductivity_over_relaxation_time_by_axis_1e18_per_ohm_m_s": {"a": {"300 K": [0.055, 0.55, 5.3, 53], "600 K": [0.054, 0.54, 5.3, 52], "900 K": [0.053, 0.53, 5.3, 51]}, "c": {"300 K": [0.049, 0.49, 5.1, 52], "600 K": [0.051, 0.51, 5.2, 51], "900 K": [0.052, 0.51, 5.1, 50]}}, "undoped_seebeck_coefficient_microvolt_per_K": {"600 K": -554, "900 K": -320}, "undoped_seebeck_coefficient_with_scattering_by_density_of_states_microvolt_per_K": {"600 K": -865, "900 K": -564}, "undoped_seebeck_coefficient_by_axis_microvolt_per_K": {"a": {"600 K": -560, "900 K": -332}, "c": {"600 K": -539, "900 K": -292}}, "undoped_conductivity_over_relaxation_time_1e18_per_ohm_m_s": {"600 K": 0.00014, "900 K": 0.0081}, "undoped_conductivity_over_relaxation_time_by_axis_1e18_per_ohm_m_s": {"a": {"600 K": 0.00014, "900 K": 0.0084}, "c": {"600 K": 0.00013, "900 K": 0.0075}}, "undoped_carriers_of_each_sign_per_cm3": {"600 K": 480000000000000.0, "900 K": 3.4e+16}, "fermi_level_below_the_valence_band_top_eV": {"300 K": [-0.07, -0.01, 0.07, 0.27], "600 K": [-0.22, -0.1, 0.04, 0.27], "900 K": [-0.39, -0.21, -0.02, 0.25]}, "conductivity_mass_in_electron_masses": {"300 K": [0.53, 0.53, 0.54, 0.54], "600 K": [0.53, 0.53, 0.53, 0.54], "900 K": [0.54, 0.54, 0.54, 0.56]}, "seebeck_mass_in_electron_masses": {"300 K": [1.1, 1.2, 1.4, 1.5], "600 K": [1.4, 1.4, 1.5, 1.5], "900 K": [1.5, 1.5, 1.5, 1.5]}, "highest_power_factor_over_relaxation_time_1e10_W_per_m_K2_s": {"300 K": 14, "600 K": 42, "900 K": 75}, "doping_at_that_power_factor_per_cm3": {"300 K": 3e+20, "600 K": 5e+20, "900 K": 8e+20}, "seebeck_coefficient_at_that_power_factor_microvolt_per_K": {"300 K": 100, "600 K": 128, "900 K": 138}, "gap_of_these_bands_eV": 1.05}, "ground_state": {"method": "r²SCAN", "program": "dft", "energy_above_hull_meV_per_atom": 8, "magnetic_order": "none"}, "notes_on_the_results": {"notes": ["The bands have a gap of 1.05 eV, against a gap of 1.08 eV without spin–orbit coupling.", "Within 0.3 eV of their top, the valence bands have maxima at Γ (one valley), at Γ (one valley, 0.02 eV lower) and at Γ (one valley, 0.10 eV lower).", "The undoped values hang on the gap, and the coefficient above all on the assumption that electrons and holes have the same relaxation time. At 600 and 900 K they hold only for a perfect crystal, since a real one's defects can outnumber so few carriers. At 600 K the coefficient can be tens of μV/K off, since the sums count no state over 18 kT from the Fermi level. At 300 K the gap is too wide for the sums to give them.", "The remaining notes are on the crystal's structure and ground state.", "At its size, the gap in r²SCAN is typically 20 to 40% too narrow, by our tests, and can be under half the real one."], "on_the_method": {"known_error": "In our only tests with gaps over 1 eV in r²SCAN, on three oxides and TiCoSb, whose gaps reach 2.2 eV, it fell short of all 14 measured coefficients, typically by a third."}}, "run_times": {"this_property": ["r²SCAN+SOC single point with band energies, 4 runs (8 atoms, 75 k-points): from 11 s (bands at 27 k-points) to 37 s (bands at 101 k-points) on 16 vCPUs, summing to 88 s.", "BoltzTraP2, band interpolation and Boltzmann transport (8 atoms, 16 bands, 222 irreducible k-points): 13 s on 4 vCPUs (AMD EPYC).", "BoltzTraP2, band interpolation and search for valleys (8 atoms, 16 bands, 222 irreducible k-points): 16 s on 4 vCPUs (AMD EPYC).", "Together these used 25 vCPU-minutes."]}}